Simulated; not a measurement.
{"formula": "V4MnRu", "space_group": "Cmmm", "property": "Bader charges", "method": {"name": "r²SCAN, with Bader's analysis of the density", "program": "our DFT code", "known_error": "In our tests on over 100 crystals, our DFT code's and VASP's mean charges of an element differed by 0.01 e in the median, and by about 0.3 e at most, in perchlorates, where our DFT code's match a calculation with all the electrons."}, "notes": ["A Bader charge is not an oxidation state: in a salt it's usually smaller, and in an alloy it also counts how the atoms share the space.", "Our own script averages the atoms' charges, and gives any maximum of the density on a bond between two like atoms of a non-metal or metalloid to those atoms.", "Electrons between the atoms, as in an electride, count as an atom's unless the density has a maximum there.", "The remaining notes are on the crystal's structure and ground state.", "r²SCAN can give a metal moments that are too large, or that the real one lacks, and can choose the wrong order."], "values": {"mean_charges_e": {"V": 0.52, "Mn": -0.5, "Ru": -1.57}, "mean_basin_volumes_Å3": {"V": 11.3, "Mn": 13.8, "Ru": 19.0}}, "structure": {"cell": {"a": 4.173, "b": 8.96, "c": 4.163}, "sites": [["V", "4i", 0, 0.3331, 0], ["V", "4j", 0, 0.1646, 0.5], ["Mn", "2a", 0, 0, 0], ["Ru", "2c", 0.5, 0, 0.5]], "relaxed_in": "r²SCAN", "starting_structure": "a calculated one from the Alexandria database"}, "ground_state": {"method": "r²SCAN", "program": "our DFT code", "energy_above_hull_meV_per_atom": 42, "magnetic_order": "antiferromagnetic"}, "run_times": {"this_property": ["Our DFT code, r²SCAN single point with Bader charges (12 atoms, 576 k-points, spin-polarised): 53 s on 16 vCPUs (Intel Xeon)."]}}